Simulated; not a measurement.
{"series": "Al(N(CH3)2)2* → Al(N(CH3)2)* + N(CH3)2* on θ-CuAl₂(001)", "what_changes": "the layer that covers the face", "about": "These values are gathered from the members' own records, and the series may have further members that aren't given here. A pair of members is compared in the methods that have both. The methods disagree on it if two put it in opposite orders, each by more than any stated margin, and it's otherwise too close to tell if one is within that margin. Signs are counted likewise. A percentage is null where the mean size is within the margin. Agreement between methods doesn't show that they're right.", "quantities": [{"quantity": "the top above the reactants, in eV", "methods_and_checks": ["Plane-wave PAW DFT. rev-vdW-DF2 made the structures and vibrations, from starts that learned potentials proposed, and r²SCAN+rVV10, optB88-vdW and RPBE are single points on those structures. optB88-vdW is close kin to rev-vdW-DF2, so their agreement shows little. RPBE has no dispersion, so it binds large fragments too weakly, to the slab and to each other. A star marks what is adsorbed. Energies are electronic, with no zero-point energy unless they say so. PET-MAD ran with D3 dispersion. A covered cell keeps its whole layer, and no barrier to getting through that is counted. Against 15 barriers of small molecules on Ru, Rh, Ir and NiAl, derived from measurements (three are those of functionals that match molecular beams, one of them RPBE), the mean absolute error was 0.41 eV (46% of the mean size) in rev-vdW-DF2, 0.50 (55%) in r²SCAN+rVV10, 0.35 (39%) in optB88-vdW and 0.16 (18%) in RPBE. On average rev-vdW-DF2 put the 7 from the gas 0.56 eV (77%) too low, the 5 splittings on the surface 0.29 eV (31%) too low and the 3 recombinations 0.28 eV (22%) too high. In rev-vdW-DF2, 29 differences between them of over 0.2 eV (0.87 on average) were 58% off, and 86% had the right sign. So rev-vdW-DF2 missed our pass mark (0.2 eV and 25%, with differences under 50% off and 85% right in sign). RPBE met it. Trends between faces are barely tested. No measured case had a halogen, a precursor or a large ligand, or was on Mo or a silicide. That check is of clean faces. Among spectators only two values were checked, water's binding among O on Ru and CO's barrier to burning among O on Rh (with 0.44 of a layer, against the measured 0.5), and the mean absolute error was 0.18 eV (20% of the mean size) in rev-vdW-DF2, 0.33 (37%) in r²SCAN+rVV10, 0.18 (21%) in optB88-vdW and 0.27 (30%) in RPBE. These are too few for a pass."], "members": [{"member": "none", "rev-vdW-DF2": 0.76, "r²SCAN+rVV10": 0.76, "optB88-vdW": 0.78, "RPBE": 0.85}, {"member": "O*, 20 in the cell, or 13.7 a nm²", "note": "Its own record lists doubts.", "rev-vdW-DF2": 0.18, "r²SCAN+rVV10": 0.12, "optB88-vdW": 0.17, "RPBE": 0.12}], "agreement": {"margin": 0.05, "all methods but RPBE": {"on_each_member's_sign": {"agree": 2, "disagree": 0}, "on_each_pair's_order": {"agree": 1, "disagree": 0}}, "all methods": {"on_each_member's_sign": {"agree": 2, "disagree": 0}, "on_each_pair's_order": {"agree": 1, "disagree": 0}}, "r²SCAN+rVV10 against rev-vdW-DF2": {"on_each_member's_sign": {"agree": 2, "disagree": 0}, "on_each_pair's_order": {"agree": 1, "disagree": 0}, "mean_difference": -0.03, "mean_absolute_difference_as_percent_of_the_mean_size": 6.4, "mean_absolute_difference_in_changes_between_members_as_percent_of_their_mean_size": 10.3}, "optB88-vdW against rev-vdW-DF2": {"on_each_member's_sign": {"agree": 2, "disagree": 0}, "on_each_pair's_order": {"agree": 1, "disagree": 0}, "mean_difference": 0.005, "mean_absolute_difference_as_percent_of_the_mean_size": 3.2, "mean_absolute_difference_in_changes_between_members_as_percent_of_their_mean_size": 5.2}, "RPBE against rev-vdW-DF2": {"on_each_member's_sign": {"agree": 2, "disagree": 0}, "on_each_pair's_order": {"agree": 1, "disagree": 0}, "mean_difference": 0.015, "mean_absolute_difference_as_percent_of_the_mean_size": 16.0, "mean_absolute_difference_in_changes_between_members_as_percent_of_their_mean_size": 25.9}}}]}